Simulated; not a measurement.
{"formula": "TlBa2NpF8", "space_group": "I-4m2", "property": "relaxed structure and formation energy", "method": {"name": "r²SCAN", "program": "dft", "known_error": "On compounds of Pa to Cm in our tests, with or without rVV10, it missed over 50 measured formation enthalpies by 0.07 to 0.08 eV per atom and 147 volumes by 2.2% on average."}, "notes": ["A learned potential took the relaxation's first steps, and DFT finished it. No distortion of lower symmetry was looked for, except any that an order of spins or orbitals brings, so the crystal may be unstable against one.", "The values with spin–orbit coupling rest on a further run, with no atom moved and the spins started along c. All the others leave it out. With Pa to Cm we haven't tested the coupling's effect on the formation energy against measurement, and it can differ much between functionals and between programs.", "The hull is built from a list of measured and predicted phases of these elements, in the same method. Most of those were relaxed by a learned potential and then loosely by DFT, which in a few left the potential's cell as it was.", "In our tests the cohesive energies of Th to Cm missed by up to 1 eV per atom.", "Without spin–orbit coupling, which lowers free atoms of Tl, Pb, Bi and Po, the cohesive energy is too high.", "A label such as Ba1 counts that element's sites, in the structure's order.", "Our list of phases has no other structure of this formula, so none was compared.", "A partly filled 5f shell has several states in r²SCAN, and a calculation can end in one that is up to 0.1 eV per atom above the lowest, with another gap and another ranking of the magnetic orders.", "The moments on neptunium are the spins alone, without the orbital moment, which opposes the spin and is usually as large or larger. The real moments on neptunium, and their order, may be quite different, or they may vanish.", "Neptunium has no stable isotope, so this crystal is radioactive.", "Its gap is called direct or indirect in the zone of the magnetic cell, which is twice as large as the crystal's primitive cell and folds its bands. r²SCAN puts the filled 5f levels of neptunium too high and the empty ones too low, so the real gap may be much wider than r²SCAN's, as it was by 1.5 to 2 eV in our tests of three dioxides.", "With spin–orbit coupling a gap in r²SCAN is usually too narrow, so it needn't be nearer the real one than the gap without.", "r²SCAN can choose the wrong magnetic order, or give one to a crystal that really has none."], "caution": "Some of these results are doubtful; see the notes after them.", "values": {"formation_energy_eV_per_atom": -3.784, "energy_above_hull_meV_per_atom": 28, "cohesive_energy_eV_per_atom": 5.25, "band_gap_eV": 1.89, "gap_is_direct": true, "least_direct_gap_eV": 1.89, "density_g_per_cm3": 6.35, "volume_Å3_per_atom": 18.91, "magnetic_order": "antiferromagnetic", "kind_of_order_is_decided_in_this_method": true, "net_moment_μB_per_formula_unit": 0.0, "formation_energy_with_spin_orbit_eV_per_atom": -3.745, "band_gap_with_spin_orbit_eV": 1.39, "dimensions_of_bonding": 3, "is_polar": false, "nearest_neighbours_Å": {"Np–F": 2.44, "Ba–F": 2.68, "Tl–F": 2.8}, "neighbours": {"Tl": "8 F at 2.80 Å [TlF₈ cube]", "Ba1": "8 F at 2.68 Å [BaF₈ cube]", "Ba2": "8 F at 2.68 Å [BaF₈ cube]", "Np": "8 F at 2.44 Å [NpF₈ cube]", "F": "1 Np at 2.44 Å, 2 Ba at 2.68 Å and 1 Tl at 2.80 Å"}, "lowest_mixture_of_other_formulas": [{"formula": "BaF2", "space_group": "Fm-3m", "share_of_atoms": 0.5, "formation_energy_eV_per_atom": -4.183, "structure_is_from": "the Materials Project"}, {"formula": "NpF3", "space_group": "P6_3cm", "share_of_atoms": 0.333, "formation_energy_eV_per_atom": -4.219, "structure_is_by_analogy": true}, {"formula": "TlF", "space_group": "Pbcm", "share_of_atoms": 0.167, "formation_energy_eV_per_atom": -1.882, "structure_is_from": "the Materials Project"}], "energy_above_that_mixture_meV_per_atom": 28}, "structure": {"cell": {"a": 6.064, "c": 12.343}, "sites": [["Tl", "2a", 0, 0, 0], ["Ba", "2b", 0, 0, 0.5], ["Ba", "2c", 0, 0.5, 0.25], ["Np", "2d", 0, 0.5, 0.75], ["F", "16j", 0.2245, 0.2578, 0.6376]], "relaxed_in": "r²SCAN", "before_relaxation": {"source": "a calculated one from the Alexandria database", "space_group": "I-4m2", "cell": {"a": 6.129, "c": 12.469}, "sites": [["Tl", "2a", 0, 0, 0], ["Ba", "2b", 0, 0, 0.5], ["Ba", "2c", 0, 0.5, 0.25], ["Np", "2d", 0, 0.5, 0.75], ["F", "16j", 0.2233, 0.2592, 0.6381]]}}, "notes_on_the_results": {"notes": ["Through its 8 F, Tl shares edges with 8 Ba and 4 Np. Through its 8 F, each Ba shares edges with 4 Tl, 4 Ba and 4 Np. Through its 8 F, Np shares edges with 4 Tl and 8 Ba.", "The formation energy is relative to hcp Tl, bcc Ba, α-Np and F₂ molecules.", "A distortion to a lower symmetry strains the crystal by up to 0.3% and shifts atoms by up to 0.02 Å, which is averaged out in the structure that is given."]}, "run_times": {"relaxation_and_ground_state": ["The learned potential PET-OMat, first guess at the structure, which DFT may not use (12 atoms): 8 s on 4 vCPUs (AMD EPYC).", "r²SCAN single point, 9 runs (spin-polarised): from 17 s (12 atoms, 75 k-points, light settings) to 47 s (24 atoms, 24 k-points, light settings) on 4 vCPUs, summing to 3.6 min.", "r²SCAN single point, 9 runs (spin-polarised): from 20 s (24 atoms, 32 k-points, light settings) to 3.2 min (24 atoms, 98 k-points) on 16 vCPUs (Intel Xeon), summing to 9.4 min.", "r²SCAN relaxation, 7 runs (spin-polarised): from 34 s (12 atoms, 392 k-points, 2 steps) to 5.6 min (24 atoms, 24 k-points, 7 steps) on 16 vCPUs (Intel Xeon), summing to 17 min.", "r²SCAN relaxation (24 atoms, 100 k-points, spin-polarised, 2 steps): 2.4 min on 32 vCPUs (Intel Xeon).", "r²SCAN single point with band energies, 3 runs (24 atoms, spin-polarised): from 49 s (25 k-points, bands at 9 k-points) to 3.1 min (98 k-points, bands at 64 k-points) on 16 vCPUs (Intel Xeon), summing to 5.6 min.", "r²SCAN+SOC single point with band energies, 2 runs (24 atoms, 25 k-points): 4.1 min (bands at 9 k-points) and 48 min (with a search for the band edges over many further k-points) on 16 vCPUs (Intel Xeon).", "Together these used 24 vCPU-hours."]}}